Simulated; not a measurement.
{"formula": "Ca3MgPd8", "space_group": "R3m", "property": "optical response and colour of a metal", "method": {"name": "r²SCAN", "program": "dft", "known_error": "In our tests on 21 metals, its reflectance near 633 nm missed the measured one by 4 percentage points in the median, but by 19 to 28 in copper, TiN and AuAl₂, and in an earlier test by 38 in VN."}, "notes": ["The spectrum is that of independent particles, without local fields or spin–orbit coupling. The free electrons' damping isn't calculated, but taken as 0.1 eV. The transitions between bands are smeared by 0.1 eV, and their lifetimes, which would smooth peaks and dips, are left out.", "A reflectance is a flat surface's at normal incidence, and the colour is that of its mirror reflection in daylight. They and ε are means over polarisations. The film is free-standing and has that mean ε, and the sunlight is AM1.5G. The sphere is far smaller than the wavelength, and a value for a range is a mean over photon energy.", "The lowest plasmon is taken as the first energy at which ε₁ rises through zero with an ε₂ under 2, or under 5 if that zero is sharp. The strongest peak of energy loss can lie far higher. Over 8 eV ε₁ often grazes zero, so the plasmon can be many eV wide, and another zero could have counted. Its energy hasn't been tested against measurement."], "structure": {"cell": {"a": 5.377, "c": 26.35}, "sites": [["Ca", "3a", 0, 0, 0], ["Ca", "3a", 0, 0, 0.1269], ["Ca", "3a", 0, 0, 0.5062], ["Mg", "3a", 0, 0, 0.6297], ["Pd", "3a", 0, 0, 0.3147], ["Pd", "3a", 0, 0, 0.8151], ["Pd", "9b", 0.1663, 0.8337, 0.8995], ["Pd", "9b", 0.1676, 0.8324, 0.3972]], "relaxed_in": "r²SCAN", "starting_structure": "a calculated one from the Alexandria database"}, "values": {"unscreened_plasma_energy_of_free_electrons_eV": 3.79, "least_unscreened_plasma_energy_over_polarisations_eV": 3.73, "polarisation_of_plasmon_and_onset": "none, as they are those of the mean ε", "lowest_plasmon_eV": 8.74, "interband_onset_eV": null, "reflectance_percent": {"450 nm": 51, "550 nm": 56, "633 nm": 62, "650 nm": 63}, "permittivity_at_633_nm": {"ε1": -7.8, "ε2": 14}, "interband_ε2": {"0.5 eV": 67, "0.75 eV": 47, "1 eV": 36, "1.25 eV": 36, "1.5 eV": 24, "2 eV": 13, "3 eV": 9.8, "5 eV": 5.0}, "plasmonic_quality_−ε1/ε2_at_633_nm": 0.56, "colour_CIELAB": {"L*": 80, "a*": 1, "b*": 6, "C*": 6}, "sunlight_absorbed_by_an_opaque_piece_percent": 37, "daylight_through_a_10_nm_film_percent": 32, "width_of_hyperbolic_range_eV": 0.0, "absorption_of_a_small_sphere_in_water_um2_per_um3": {"400 to 700 nm": 23, "700 to 1350 nm": 4.8}, "mean_interband_ε2_from_800_to_2500_nm": 40}, "ground_state": {"method": "r²SCAN", "program": "dft", "energy_above_hull_meV_per_atom": 45, "magnetic_order": "none"}, "notes_on_the_results": {"notes": ["The free electrons' plasma energy is 3.79 eV (3.8 across c and 3.7 along c). With the transitions between bands, the lowest plasmon lies at 8.74 eV, where the mean ε₁ rises through zero and ε₂, with the free electrons' part, is 1.2.", "The mean ε₂ of the transitions between bands is already over 1 at 0.3 eV, the lowest energy that is looked at, so no onset is given. A clear window, in which it stays under 1 just above the plasmon, is looked for only where the plasmon lies under 5 eV.", "The absorption of a small sphere of it in water has no strong, clear peak between 0.5 and 5 eV, but rises to 90 μm² per μm³ by 5 eV. The sphere's plasmon needs ε₁ near −3.5 and a small ε₂."]}, "run_times": {"this_property": ["r²SCAN single point with independent-particle optics (12 atoms, 256 k-points, 214 bands, k·p interpolation between the k-points): 4.7 min on 4 vCPUs (Intel Xeon)."]}}